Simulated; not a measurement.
{"formula": "Ga3O3(PO4)", "space_group": "R3m", "property": "spin–orbit splittings at the band edges", "method": {"name": "r²SCAN with spin–orbit coupling", "program": "dft", "known_error": "In our tests on 11 semiconductors with no atom heavier than tellurium, r²SCAN's split-off energies were typically 5% under the measured ones (in Carrier and Wei, arXiv:cond-mat/0403409), while its gaps are usually too narrow, and its spin splittings have had only one test against measurement (Sakano et al., arXiv:1205.3005)."}, "notes": ["The bands, and so the gap, were made self-consistent with spin–orbit coupling, with no atom moved.", "Coordinates of k are in the reciprocal axes of the conventional cell.", "The remaining notes are on the crystal's structure and ground state.", "The gap in r²SCAN is typically 20 to 30% too narrow, by our tests."], "structure": {"cell": {"a": 7.904, "c": 6.739}, "sites": [["Ga", "9b", 0.1299, 0.8701, 0], ["P", "3a", 0, 0, 0.5895], ["O", "3a", 0, 0, 0.8238], ["O", "9b", 0.207, 0.793, 0.772], ["O", "9b", 0.2265, 0.7735, 0.1966]], "relaxed_in": "r²SCAN", "starting_structure": "a measured one from the Crystallography Open Database"}, "values": {"r²SCAN_gap_without_the_coupling_eV": 4.21, "r²SCAN_gap_with_the_coupling_eV": 4.21, "valence_top_at": "zone-boundary point k = (0.5, 0, 0.5)", "conduction_bottom_at": "Γ", "valence_spin_splitting_meV": 0, "valence_spin_splitting_coefficient_α_eV_Å": "under 0.05", "conduction_spin_splitting_meV": 0, "conduction_spin_splitting_coefficient_α_eV_Å": "under 0.05"}, "ground_state": {"method": "r²SCAN", "program": "dft", "energy_above_hull_meV_per_atom": 0, "magnetic_order": "none"}, "notes_on_the_results": {"notes": ["Without the coupling, neither edge is a threefold level that lies clear of the other bands, so no split-off energy is given.", "Spins at the valence edge: the band's two branches lie within 1 meV of each other. Near the zone-boundary point k = (0.5, 0, 0.5) they have no splitting that is linear in k, or one with a coefficient under 0.05 eV Å.", "Spins at the conduction edge: the band's two branches lie within 1 meV of each other. Near Γ they have no splitting that is linear in k, or one with a coefficient under 0.05 eV Å."]}, "run_times": {"this_property": ["r²SCAN+SOC single point with band energies (11 atoms, 100 k-points, with a search for the band edges): 41 s on 16 vCPUs (Intel Xeon)."]}}